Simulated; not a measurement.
{"formula": "AsP2BrO8", "space_group": "C2/m", "property": "band gap", "method": {"name": "HSE06, without phonons or spin–orbit coupling, but for the values that name the coupling", "program": "dft", "known_error": "In our tests on 150 semiconductors to which it gave 1 to 4 eV, HSE06 missed the measured gap by 0.3 eV on average, and was up to about 1 eV too narrow in ionic ones."}, "notes": ["Coordinates of k are in the reciprocal axes of the conventional cell."], "values": {"band_gap_eV": 3.02, "gap_type": "direct", "valence_top_at": "zone-boundary point k = (1, 0, −0.5)", "conduction_bottom_at": "zone-boundary point k = (1, 0, −0.5)", "least_direct_gap_eV": 3.02, "band_gap_with_spin_orbit_eV": 2.97}, "structure": {"cell": {"a": 7.949, "b": 4.999, "c": 8.617, "beta": 100.93}, "sites": [["As", "2a", 0, 0, 0], ["P", "4i", 0.3173, 0, 0.8219], ["Br", "2c", 0, 0, 0.5], ["O", "4i", 0.2127, 0, 0.9556], ["O", "4i", 0.227, 0, 0.6544], ["O", "8j", 0.0626, 0.2512, 0.1516]], "relaxed_in": "r²SCAN", "starting_structure": "a calculated one from the Alexandria database"}, "ground_state": {"method": "r²SCAN", "program": "dft", "energy_above_hull_meV_per_atom": 57, "band_gap_eV": 1.94, "magnetic_order": "none"}, "notes_on_the_results": {"notes": ["The gap with spin–orbit coupling is HSE06's, less the 0.05 eV that the coupling takes from the gap in r²SCAN on this structure."]}, "run_times": {"this_property": ["HSE06 single point with band energies (12 atoms, 64 k-points, bands at 3 k-points): 13 s on 16 vCPUs (Intel Xeon).", "r²SCAN+SOC single point with band energies (12 atoms, 64 k-points, with a search for the band edges over many further k-points): 14 s on 16 vCPUs (Intel Xeon).", "Together these used 7.2 vCPU-minutes.", "Of these, the runs added for a study of the band edges with spin–orbit coupling (methods run: r²SCAN+SOC) used 3.7 vCPU-minutes.", "A calculation may also rest on runs that weren't added for it."]}}